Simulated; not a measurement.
{"film": "amorphous In–Ga–Zn oxide (In:Ga:Zn = 5:1:6)", "defect": "one or two trapped holes", "series": "Trapped holes in amorphous In–Ga–Zn oxide (In:Ga:Zn = 5:1:6), from site to site", "method": "Plane-wave PAW DFT in our DFT code, at the one k-point (¼, ¼, ¼) and at the film's own fixed lattice. r²SCAN found the structures, with the middle of a smooth cutoff at 330 eV in the searches and then at 540 eV. HSE06, DD-PBE0 and HISS are single points at those structures, at 510 eV. DD-PBE0 has 1/ε∞ = 0.256 of exact exchange, by the film's calculated ε∞, and HISS is a double range-separated hybrid. An even number of electrons was relaxed without spin, and then tested for a lower magnetic state in r²SCAN, but not in the hybrids. \"HSE06, relaxed\" is no single point, but has each structure converged again in HSE06. At each charge DFT relaxed starting structures about the site. Where a first round of those gave a form of the wanted sort, with an even number of electrons, a learned potential proposed more. The lowest form of that sort was taken, which needn't be the lowest in the cell. Where hops were searched, it then settled, step by step, into any lower minimum that it reaches with its charge kept, either over less than 0.2 eV or, if that minimum is no hop away, by a way no higher than its lowest hop. The film wasn't annealed about it. No atom comes or goes, and charge 0 is the perfect film. At +2 two O are bonded, as a peroxide. The first starts lay within about 3.5 Å of the chosen O, and were followed wherever they relaxed to. At +1 one hole is trapped, within 4.2 Å of the chosen O, and may lie on other atoms. A single hole counts as trapped if two atoms have at least 0.45 of its spin in r²SCAN, by Hirshfeld's moments. r²SCAN tends to spread a hole, and to distort the film too little about it. It may find none where a hybrid would, and the hybrids' single points may bind one too weakly. That, or a missed form, would make the correlation energy U too low. So a hole was also relaxed in HSE06 directly, with the metals pushed back from one O near the defect, and the spin set there. It began from r²SCAN's lowest minimum, or from the form with no hole, and r²SCAN's starts may include its result. In \"HSE06, relaxed\", levels and comparisons between sites take the lower of the two forms, unless that hole went over 4.2 Å away. Where it's over 0.1 eV the lower, those comparisons leave out the other methods' values that involve this charge, as a film's means always do. They leave out those values in every method where HSE06's hole didn't stay at the defect, and r²SCAN's lies over 0.2 eV above one that spread or went elsewhere. A formation energy has the Fermi level at the same method's conduction edge and has Kumagai and Oba's correction for a charge's images. A level (q/q′) is the Fermi level at which those charges' lowest forms tie. Unless they say otherwise, levels are counted from the same method's conduction edge in the perfect cell, with its atoms at rest, so a positive one is in the band. The valence edge is that cell's highest filled level, and a level under it means that the holes would rather be in the band. Two charges' forms may lie at different places, and what is calculated from both then includes the energy of that move. The edges are from a 2×2×2 mesh through Γ. Electrons that spread over more than a quarter of the atoms are the band's, and give no value. Atoms' charges and spins, lengths and harmonic wavenumbers are r²SCAN's, the last with all but the defect's own atoms held. A free energy adds the ideal gases, those atoms' modes and an O₂'s spin states, less the chosen O's three modes for each O of the film that those atoms include or replace, and no other change in the film's vibrations or edges. To see whether the glass itself had relaxed, each of r²SCAN's forms was undone and relaxed, which can miss a gain. A form one hop away wasn't, and may include one. It's the end of a hop that was recorded, and others may end lower. In, Ga and Zn count as bonded to O, F or N within 2.65, 2.35 and 2.5 Å, and to Cl within 0.35 more. Two anions are bonded within 2.1 Å, or 2.3 with Cl. A metal's count of O leaves out an added O₂. Its bond to O is broken or made if it passes that length by 0.15 Å on both sides. Coordinates are in Å from the middle of the defect's anions, or from the O that has most of a lone hole, as are a form's distances to the chosen site and to other forms. The film's change leaves out any atom that is added or taken out, with its bonds.", "film's_making": "The film is modelled by 7 cubic, periodic and stoichiometric cells of 162 atoms, with no surface and no hydrogen of their own. A learned potential cooled each from a melt, at 10 K/ps from 1,900 to 700 K, at no pressure. 1 more of this film's cells was dropped for beginning to crystallise. r²SCAN relaxed the cells to zero pressure, though a cube keeps a shear stress of about 1 GPa, and aged them: it put a vacancy (neutral, and +2) or a proton at each O, or a hydride beside each metal atom, relaxed, undid that and relaxed again, and kept any form that was over 0.04 eV lower with no O–O or metal–metal bond. A wider search can still find lower ones. A sputtered or ALD film isn't made so, and its structure may differ.", "known_errors": "At 30 sites of ten such defects in three compositions, r²SCAN's search was repeated with up to twice the starts and other random shakes. Of their 55 forms, 51 kept their energy within 0.05 eV. The other four differed by 0.3 to 0.5 eV (20 to 35% of r²SCAN's mean gap), two each way, so a search can miss a lower form. In cells four times as large, relaxed again in r²SCAN at the lower cutoff and with no new search, 55 formation energies moved by 0.13 eV, and 39 levels by 0.12 (root mean squares; both about 9% of that gap). Those of charged added O, of two holes and of two trapped electrons moved by up to 0.5. One lone hole spread further there. At the same structures, 16 r²SCAN levels differed in VASP by 0.04 eV, and 47 formation energies by 0.08 (root mean squares; 3 and 6% of that gap). From each method's conduction edge, 27 two-electron levels of added O, and of N, F or Cl in an O's place, lay on average 0.60 eV higher in r²SCAN than in the RPA with G₀W₀'s edge, and 0.42 higher in HSE06 (20 and 14% of G₀W₀'s gap). DD-PBE0's and HISS's differed from the RPA's by 2 and 4% of it (root mean squares).", "lab_check": "No energy or level of this defect in an amorphous film was compared with a measurement, so those and their trends with composition are unchecked. We found no sound measured energy of a peroxide of In, Ga or Zn. In crystals, the enthalpies of making Li₂O₂, SrO₂ and BaO₂ from their metals' oxides and O₂ were compared with measured ones, at 298 K and with r²SCAN's harmonic modes. HSE06's were too high by 0.29 eV for each added O (a root mean square; 49% of their size), which misses our bar of 0.2 eV, DD-PBE0's by 49%, HISS's by 41% and r²SCAN's by 27%. HSE06's changes between metals were off by 17% of the measured changes, within our bar of 50%. In crystalline β-Ga₂O₃ a spin resonance is put down to a hole that traps itself on one O, though that is disputed. r²SCAN's search found none there, which is a miss. HSE06's direct relaxation was added after that, and so doesn't count, but traps one, with its level 0.14 eV (3% of the gap) over the valence edge. HSE06's gap of amorphous InGaZnO₄ is 21% under measured ones, and DD-PBE0's and HISS's are 8 to 9% over.", "cell": {"atoms": "In30 Ga6 Zn36 O90", "side_Å": 12.76, "film's_density_g/cm³": 6.14}, "site": "cell 2, site 127, an O that was chosen for having the largest share of its cell's highest filled level in r²SCAN, though its defect then led to a lower form of the cell", "that_O_in_the_perfect_film": {"its_metals_(and_how_many_O_each_has)": "Ga at 1.90 Å (5 O), Zn at 1.95 Å (4 O), Zn at 2.07 Å (5 O), In at 2.33 Å (6 O)", "Bader_charge_e": -1.29, "electron's_potential_energy_over_the_mean_at_O_eV": -0.23, "atoms_within_3.5_Å_of_it_xyz": "O 0.00 0.00 0.00; Ga -0.36 1.87 -0.01; Zn -1.78 -0.75 -0.22; Zn 1.04 -0.07 -1.79; In 0.22 -0.43 2.28; O 0.25 1.90 -1.80; O -0.02 1.74 2.00; O -1.62 -1.59 1.59; O 1.15 -2.16 -1.55; O -2.17 2.43 0.21; O 1.35 -2.29 1.96; Zn 1.56 -3.02 0.10; O -2.08 -2.45 -1.11"}, "cell's_gap_eV": {"r²SCAN": 1.07, "HSE06": 2.14, "DD-PBE0": 2.88, "HISS": 3.03, "HSE06, relaxed": 2.18}, "calculated_static_permittivity_in_the_correction": 13.6, "charges": [{"charge": "+2", "starting_structures": "43, of which 1 shared their charge with a band, or had no bond to hold it", "it_is": "a peroxide ion", "bonds": ["O–O at 1.475 Å"], "its_anions": [{"atom": "O", "its_metals_(and_how_many_O_each_has)": "Zn at 2.05 Å (4 O), In at 2.15 Å (5 O)", "Bader_charge_e": -0.7}, {"atom": "O", "its_metals_(and_how_many_O_each_has)": "Zn at 1.99 Å (4 O), In at 2.12 Å (6 O)", "Bader_charge_e": -0.71}], "from_the_chosen_site_Å": 2.25, "film's_change": {"furthest_move": "O by 1.54 Å", "move_over_0.5_Å": "3 O and 1 Zn", "bonds_broken": "2 In–O, 1 Ga–O and 4 Zn–O", "bonds_made": "2 Zn–O"}, "atoms_within_3.5_Å_xyz": "O 0.40 0.52 -0.33; O -0.40 -0.52 0.33; In 1.74 0.88 1.31; Zn -0.70 -2.08 -0.87; Zn -0.44 0.80 -2.18; In -1.87 0.32 1.62; O -0.73 -1.06 -2.55; O 0.23 0.87 2.77; O 2.70 -1.01 0.80; O -1.90 2.23 0.89; O 1.16 -2.79 -0.69; O -2.28 1.24 -1.81; O 1.34 2.97 0.68; Ga 1.81 -2.68 1.09; O 1.01 2.07 -2.52; Ga 0.82 3.20 -1.14", "its_own_atoms'_wavenumbers_cm⁻¹": [894, 533, 497, 268, 232, 206], "formation_energy_eV": {"r²SCAN": 2.58, "HSE06": 2.78, "DD-PBE0": 3.42, "HISS": 3.46, "HSE06, relaxed": 2.83}, "of_which_the_images'_correction_in_r²SCAN_eV": 0.39}, {"charge": "+1", "starting_structures": "12, of which 9 trapped their charge on other atoms and 3 spread the hole over many atoms", "no_form_in_r²SCAN": "r²SCAN found none here.", "the_hole_as_it_relaxed_in_HSE06_directly,_with_that_method's_lengths_and_spins": {"atoms_with_at_least_0.1_of_the_hole's_spin": [{"atom": "O", "its_metals_(and_how_many_O_each_has)": "Ga at 1.96 Å (5 O), Zn at 2.07 Å (4 O), Zn at 2.22 Å (5 O), In at 2.36 Å (6 O)", "spin": 0.52}, {"atom": "O", "its_metals_(and_how_many_O_each_has)": "Ga at 1.87 Å (5 O), Zn at 1.93 Å (4 O), Zn at 1.98 Å (5 O)", "spin": 0.27, "from_the_first_Å": 2.34}, {"atom": "O", "its_metals_(and_how_many_O_each_has)": "Zn at 1.97 Å (4 O), In at 2.20 Å (5 O), In at 2.21 Å (6 O), In at 2.55 Å (7 O)", "spin": 0.14, "from_the_first_Å": 2.62}], "from_the_chosen_site_Å": 2.63, "from_the_other_charges'_forms_Å": {"+2": 4.7}, "film's_change": {"furthest_move": "O by 0.35 Å", "bonds_broken": "1 In–O and 1 Zn–O"}, "formation_energy_eV": {"HSE06, relaxed": 1.88}}}], "levels_from_the_conduction_edge_eV": {"(+2/0)": {"r²SCAN": -1.29, "HSE06": -1.39, "DD-PBE0": -1.71, "HISS": -1.73, "HSE06, relaxed": -1.41}, "(+2/+1)": {"HSE06, relaxed": -0.94}, "(+1/0)": {"HSE06, relaxed": -1.88}}, "those_levels_over_the_valence_edge_eV": {"(+2/0)": {"r²SCAN": -0.22, "HSE06": 0.75, "DD-PBE0": 1.17, "HISS": 1.3, "HSE06, relaxed": 0.76}, "(+2/+1)": {"HSE06, relaxed": 1.23}, "(+1/0)": {"HSE06, relaxed": 0.29}}, "correlation_energy_U,_the_second_electron's_level_less_the_first's_eV": {"HSE06, relaxed": -0.94}, "notes": ["Adding this defect and undoing it lowered the cell by 0.61 eV in r²SCAN, so the search began again from the lower cell, in which the chosen O may have moved, and all values are counted from that.", "In r²SCAN the level (+2/0) is under the valence edge, so that charge's holes would rather be in the band."], "note_on_the_runs": "A run of rough relaxations has up to four, with the time of all and the steps of the longest.", "run_times": ["rough r²SCAN relaxations of a search, in our DFT code, 92 runs (162 atoms): 77 to 5,755 s each on 4 vCPUs (AMD EPYC, Intel Xeon).", "relaxations with a learned potential, and not DFT, 4 runs (162 atoms): 6 to 7 s each on one shared H100.", "r²SCAN relaxation and single point, in our DFT code, 5 runs (162 atoms): 164 to 220 s each on 8 vCPUs (AMD EPYC).", "single points in HSE06, DD-PBE0, HISS, with the search for lower states, in our DFT code, 2 runs (162 atoms): 43 to 60 s each on one H100.", "HSE06 relaxation and single point, in our DFT code, 3 runs (162 atoms): 20 to 65 s each on one H100.", "r²SCAN force constants by finite differences, in our DFT code, 2 runs (162 atoms): 530 to 1,477 s each on 8 vCPUs (Intel Xeon).", "rough r²SCAN relaxations of a search, in our DFT code (162 atoms): 50 s on 8 vCPUs (AMD EPYC).", "single points in r²SCAN, HSE06, DD-PBE0, HISS, with the search for lower states, in our DFT code (162 atoms): 124 s on one H100.", "single points in HSE06, with the search for lower states, in our DFT code (162 atoms): 39 s on one H100."]}